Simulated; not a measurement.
{"series": "A molecule breaks one of a surface atom's bonds (the etchant: HF; the proton's relay: none; the surface: amorphous Si₃N₄ with 4.3 F and 4.3 NH per nm²; the site: 1; the atom's end groups at first: F; the kind of bond: one to the solid; the earlier steps' gas: HF)", "what_changes": "the number of earlier steps on that atom", "about": "These values are gathered from the members' own records, and the series may have further members that aren't given here. A pair of members is compared in the methods that have both. The methods disagree on it if two put it in opposite orders, each by more than any stated margin, and it's otherwise too close to tell if one is within that margin. Signs are counted likewise. A percentage is null where the mean size is within the margin. Agreement between methods doesn't show that they're right.", "quantities": [{"quantity": "the barrier from the lowest earlier minimum on the surface to the saddle, in eV"}, {"quantity": "the largest rise on the whole way from the reactants to the products, any desorption included, in eV"}, {"quantity": "the saddle's energy from the gas, in eV", "methods_and_checks": ["Plane-wave PAW DFT on slabs in VASP 6.6.1, with no zero-point terms. A learned potential proposed the structures, r²SCAN+rVV10 converged them, and any other method is a single point on those. Where 17 saddles from the same search were set against experiments, mostly for small molecules on silicon and metals, r²SCAN+rVV10's energy from the gas was off by 0.38 eV on average (70% of their mean size), and too low in 16. Against seven measured activation energies of eliminations from silanes, halodisilanes and germanes in the gas, r²SCAN+rVV10 with zero-point terms was off by 0.18 eV on average (8%), and missed our mark on the changes between like reactions (0.28 eV off, or about 100% of their mean size). On those molecules ωB97M-V (7%) and CCSD(T) (5%) met our marks. The highest step of one atom's removal didn't predict the measured activation energies of eight whole etches of Si and SiO₂, and missed our mark. Three of those, all by halogens or their atoms, had a stage for which no path to a stable product was found, and the other five were off by 0.8 eV on average (about 80%). These checks, and any counts of repeated searches, are from calculations in our DFT code, another code. The quickest 26 of 28 steps that were searched afresh in both codes had the same sort of outcome, though in one a search found only a part of the path. Their r²SCAN+rVV10 barriers and other energies differed by a mean 0.018 eV (under 2%), and by at most 0.05 eV but for two reaction energies (0.13 and 0.28 eV), whose searches probably found different products. The other 2 weren't compared. RPBE has no dispersion term, so can put a state that dispersion binds, as it does a large adsorbed molecule, far too high. The methods' agreement is therefore also counted without it."], "agreement": {"margin": 0.03, "all methods but RPBE": {"on_each_pair's_order": {"agree": 2, "disagree": 0, "too_close_to_tell": 1}}, "all methods": {"on_each_pair's_order": {"agree": 2, "disagree": 0, "too_close_to_tell": 1}}, "HSE06-D3(BJ) against r²SCAN+rVV10": {"on_each_pair's_order": {"agree": 2, "disagree": 0, "too_close_to_tell": 1}, "mean_difference": 0.163, "mean_absolute_difference_as_percent_of_the_mean_size": 28.8}, "rev-vdW-DF2 against r²SCAN+rVV10": {"on_each_pair's_order": {"agree": 2, "disagree": 0, "too_close_to_tell": 1}, "mean_difference": 0.0267, "mean_absolute_difference_as_percent_of_the_mean_size": 4.7}, "RPBE against r²SCAN+rVV10": {"on_each_pair's_order": {"agree": 2, "disagree": 0, "too_close_to_tell": 1}, "mean_difference": 0.463, "mean_absolute_difference_as_percent_of_the_mean_size": 81.8}}}, {"quantity": "the adsorption energy, in eV"}, {"quantity": "the reaction energy, in eV", "methods_and_checks": ["Plane-wave PAW DFT on slabs in VASP 6.6.1, with no zero-point terms. A learned potential proposed the structures, r²SCAN+rVV10 converged them, and any other method is a single point on those. Where 17 saddles from the same search were set against experiments, mostly for small molecules on silicon and metals, r²SCAN+rVV10's energy from the gas was off by 0.38 eV on average (70% of their mean size), and too low in 16. Against seven measured activation energies of eliminations from silanes, halodisilanes and germanes in the gas, r²SCAN+rVV10 with zero-point terms was off by 0.18 eV on average (8%), and missed our mark on the changes between like reactions (0.28 eV off, or about 100% of their mean size). On those molecules ωB97M-V (7%) and CCSD(T) (5%) met our marks. The highest step of one atom's removal didn't predict the measured activation energies of eight whole etches of Si and SiO₂, and missed our mark. Three of those, all by halogens or their atoms, had a stage for which no path to a stable product was found, and the other five were off by 0.8 eV on average (about 80%). These checks, and any counts of repeated searches, are from calculations in our DFT code, another code. The quickest 26 of 28 steps that were searched afresh in both codes had the same sort of outcome, though in one a search found only a part of the path. Their r²SCAN+rVV10 barriers and other energies differed by a mean 0.018 eV (under 2%), and by at most 0.05 eV but for two reaction energies (0.13 and 0.28 eV), whose searches probably found different products. The other 2 weren't compared. RPBE has no dispersion term, so can put a state that dispersion binds, as it does a large adsorbed molecule, far too high. The methods' agreement is therefore also counted without it."], "agreement": {"margin": 0.03, "all methods but RPBE": {"on_each_pair's_order": {"agree": 3, "disagree": 0}}, "all methods": {"on_each_pair's_order": {"agree": 3, "disagree": 0}}, "HSE06-D3(BJ) against r²SCAN+rVV10": {"on_each_pair's_order": {"agree": 3, "disagree": 0}, "mean_difference": 0.137, "mean_absolute_difference_as_percent_of_the_mean_size": 10.4}, "rev-vdW-DF2 against r²SCAN+rVV10": {"on_each_pair's_order": {"agree": 3, "disagree": 0}, "mean_difference": 0.153, "mean_absolute_difference_as_percent_of_the_mean_size": 11.6}, "RPBE against r²SCAN+rVV10": {"on_each_pair's_order": {"agree": 3, "disagree": 0}, "mean_difference": 0.15, "mean_absolute_difference_as_percent_of_the_mean_size": 28.0}}}]}